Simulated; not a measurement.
{"formula": "Cs5InCl6", "space_group": "C2/m", "property": "orbital make-up of the electronic states", "method": {"name": "r²SCAN+rVV10, with Löwdin's projections of the states", "program": "our DFT code", "known_error": "In our tests on 61 crystals, our DFT code and VASP agreed within 0.05 eV on a centre and 1 point on a share nine times in ten, but another choice of orbitals often changes a share by 10 to 60% of itself, and typically moves a centre by 0.1 eV, or by 0.3 for an early metal's d and 0.7 for a metal's p."}, "notes": ["Our DFT code projects the states on free atoms' orbitals, made orthogonal by Löwdin's method, and our own script averages over energy, so counts and shares are approximate.", "A shell's centre is the mean energy of the middle 80% of its filled states, over all its element's atoms, and its marks are the means around their 10% and 90% points. Its count includes its share of the bonds, so a formally empty shell has one too.", "Energies are from the valence-band top, and states are counted down to −17 eV. A shell may have gaps between its marks, so its centre is a mean and needn't be a level. Weight in a distant band can pull a mark far out, and the centre too.", "The shares of the highest filled and the lowest empty state are means over any states that are degenerate with them. Those within 0.3 eV can differ, since a flatter band nearby can outweigh that state.", "The rest of the states lies in shells that aren't named, such as most elements' outer s, or in no orbital, as between the atoms. At the lowest empty state it is so large that the named shells are a poor description. Most metals' empty p shells aren't projected on, so their neighbours' counts and shares take in part of that weight.", "The empty d shell of Cs isn't projected on, so the other atoms' shares take in part of that weight.", "These states are calculated without spin–orbit coupling, which would split Cs 5p and In 5p.", "The remaining notes are on the crystal's structure and ground state.", "The gap of a halide in r²SCAN+rVV10 is typically 25 to 35% too narrow, by our tests."], "values": {"filled_shells": {"Cs 5p": {"electrons_per_atom": 6.0, "centre_eV": -7.16, "lower_mark_eV": -7.4, "upper_mark_eV": -7.0}, "In 5s": {"electrons_per_atom": 1.9, "centre_eV": -1.88, "lower_mark_eV": -3.4, "upper_mark_eV": 0.0}, "In 5p": {"electrons_per_atom": 0.7, "centre_eV": null, "lower_mark_eV": null, "upper_mark_eV": -1.8}, "Cl 3p": {"electrons_per_atom": 5.8, "centre_eV": -1.7, "lower_mark_eV": -2.3, "upper_mark_eV": -1.4}}, "shares_within_0.3_eV_of_the_valence_band_top_percent": {"Cl 3p": 51, "In 5s": 45, "the rest": 5}, "shares_within_0.3_eV_of_the_conduction_band_bottom_percent": {"In 5p": 59, "Cl 3p": 7, "the rest": 34}, "shares_of_the_highest_filled_state_percent": {"Cl 3p": 52, "In 5s": 45, "the rest": 3}, "shares_of_the_lowest_empty_state_percent": {"In 5p": 51, "Cl 3p": 6, "the rest": 43}}, "structure": {"cell": {"a": 8.357, "b": 14.467, "c": 8.351, "beta": 109.53}, "sites": [["Cs", "2a", 0, 0, 0], ["Cs", "4g", 0, 0.3301, 0], ["Cs", "4h", 0, 0.1656, 0.5], ["In", "2d", 0, 0.5, 0.5], ["Cl", "4i", 0.2641, 0, 0.7441], ["Cl", "8j", 0.2387, 0.341, 0.7403]], "relaxed_in": "r²SCAN+rVV10", "starting_structure": "a calculated one from the Alexandria database"}, "ground_state": {"method": "r²SCAN+rVV10", "program": "our DFT code", "energy_above_hull_meV_per_atom": 73, "magnetic_order": "none"}, "notes_on_the_results": {"notes": ["Part of In 5p lies far down, among the s bands, which pull its lower mark down to −14.0 eV, and can pull its centre too, which comes out at −3.81 eV, so neither is given as a value.", "The highest energy at which Cs 5p holds most of the states is −6.94 eV, and the next band begins 3.45 eV above that."]}, "run_times": {"this_property": ["Our DFT code, r²SCAN+rVV10 single point with density of states (12 atoms, 4×4×4 k-mesh, 448-point k-mesh for the density of states): 26 s on 16 vCPUs (AMD EPYC)."]}}